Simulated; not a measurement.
{"property": "binding of a point defect to a dislocation", "host": "GaP", "host_structure": "zinc-blende", "dislocation": "90° Shockley partial", "burgers_vector": "1/6⟨112⟩, 2.23 Å long", "line": "⟨110⟩", "glide_plane": "{111}", "core": "Ga core", "form": "glide set, with the double-period reconstruction", "defect": "S in place of P", "series": ["Substitutes for P, and its vacancy, at the 90° Shockley partial (Ga core; double period) in GaP, by defect", "S in place of P at the dislocations of GaP, by dislocation"], "definition": "The defect's energy in the perfect crystal less that at its best place found at the core, each over the same cell without it, so that a positive value means attraction. The defect is defined by the atoms added and removed, and may take any shape. The main value has the Fermi level at the middle of each method's own gap, and on each side the charge that HSE06 makes stable there, among those found. The cores' own bands keep their filling.", "cell": "A periodic cell of 576 atoms, 15.4 Å long along the line, has two straight dislocations of opposite sign, joined by a ribbon of intrinsic stacking fault. Each lies 19 Å from the nearest other, and the cell was strained to cancel its mean stress, except along the line. The two cores are chemically unlike, and can carry opposite charges, which shifts each one's electrostatic potential. One dislocation takes the defect.", "method": "Plane-wave PAW DFT in our DFT code, at 0 K, with no vibrations or spin–orbit coupling. Every run has a cutoff of 330 eV (the middle of its fade, and below the program's default for many elements) and Gaussian smearing of 0.01 eV. r²SCAN relaxed the structures, at its own lattice. The values in HSE06 and a dielectric-dependent r²SCAN hybrid (10.7% exact exchange, which is 1/ε∞ in r²SCAN) are single points on those. Each supercell's energy follows our DFT code's search for lower electronic states, magnetic ones included. The reference is a perfect supercell of 576 atoms with the same length along the line. Forces are under 0.02 eV/Å, at the k-point (¼, ¼, ¼). Charged cells have Kumagai and Oba's correction, with r²SCAN's static permittivity (a mean of 11.4), and the two cells are aligned by the potential at the atoms farthest from the cores. A charge counts only where our own test finds its carriers bound to the defect, and not spread through the cell or along a core. A carrier that only a hybrid's own relaxation would trap is missed.", "search": "At the core the learned potential PET-MAD made 64 relaxations, from unlike sites and from random leaps. At each charge of the main search another learned potential relaxed 44 starts. DFT relaxed 27 structures: the lowest of those and some sites picked for their strain or bonding, and at other charges its own lowest and some with a bond opened. The perfect crystal was searched likewise, with 4 in DFT.", "known_errors": "This kind of calculation missed its small check against measurements. In Si, r²SCAN binds neutral O 44% and neutral B 90% more strongly than measured, and neutral Au 53% more weakly, though measurements average over sites. A weaker check of sites, mostly against images of nitride alloys, passed with 9 of 10: in eight cases in GaN, AlN and diamond (four from one experiment) r²SCAN puts the solute on the observed side of the core, as its size alone would, and in GaN it picks the dislocation that gathers more Al, but not the one that gathers more Mg. Binding energies in other hosts, and the charge levels, are unchecked. In 15 repeats, a cell with 1.8 times the atoms changed r²SCAN's binding by 0.025 eV (3%) on average, and by up to 0.08 eV (20%) for a charged dopant in GaAs. In 5, a longer line changed it by 0.016 eV (1%) on average. In 29 random cases, two searches from different seeds, one twice as wide and neither with exchanges of atoms, gave main values within 0.05 eV in 25. For a vacancy and an interstitial in SiC they differed by 0.6 and 0.7 eV (19 and 66%). In 6 cases the energy at some charge differed by over 0.1 eV, so the other charges and the levels are less sure. On 67 bindings in 14 semiconductors, r²SCAN in VASP differed by 0.024 eV (2%) on average, and at most by 0.18 eV (43%), for Cu in InP. That leaves out five in which VASP ended in another spin state, and those in which it gave no value. In 58 tests of r²SCAN, PBEsol and RPBE on small cells, these settings gave forces within 0.5% of those at 600 eV with the default cores.", "doubts": ["A charged defect's binding here includes the electrostatic potential of a charged line, which depends on the distance to the other core, and in a real crystal on its screening."], "charge": {"at_the_core": 1, "in_the_perfect_crystal": 1}, "binding_energy_eV": {"r²SCAN": 0.62, "HSE06": 0.63, "dielectric-dependent r²SCAN hybrid": 0.64}, "agreement": "All find attraction. They span 0.02 eV, or 3% of their mean size.", "by_charge": {"+3": {"r²SCAN at the core": "4 Ga at 2.39–2.49 Å, 0.0 μB, but not stable while the clean core is neutral, so the core itself may hold these carriers", "r²SCAN in the perfect crystal": "not calculated"}, "+2": {"r²SCAN at the core": "4 Ga at 2.39–2.49 Å, 1.0 μB, but not stable while the clean core is neutral, so the core itself may hold these carriers", "r²SCAN in the perfect crystal": "not calculated"}, "+1": {"r²SCAN at the core": "4 Ga at 2.39–2.59 Å, 0.0 μB", "r²SCAN in the perfect crystal": "4 Ga at 2.45 Å, 0.0 μB", "binding_eV": {"r²SCAN": 0.62, "HSE06": 0.63}}, "0": {"r²SCAN at the core": "changes the other dislocation's bonds, probably by passing carriers to it", "r²SCAN in the perfect crystal": "leaves electrons in a band"}, "−1": {"r²SCAN at the core": "changes the other dislocation's bonds, probably by passing carriers to it", "r²SCAN in the perfect crystal": "leaves electrons in a band"}}, "charge_levels": {"about": "Transitions between the charges that count, in eV above the perfect crystal's valence edge, so with no shallow, hydrogen-like ones. HSE06 has only the charges that r²SCAN makes stable, or nearly so, in or near its gap, at the core or in the crystal. The core's are given only within the window in which the clean core stays neutral, as judged by the clean array's bands and by opening a bond to trap two carriers.", "r²SCAN": {"crystal's_gap": 1.85, "in_the_perfect_crystal": "none found", "window": [0.45, 1.27], "at_the_core": "none found", "binding_eV_with_the_Fermi_level_at_the_window's_ends": [0.62, 0.62]}, "HSE06": {"crystal's_gap": 2.23, "in_the_perfect_crystal": "none found", "window": [0.75, 1.72], "at_the_core": "none found", "binding_eV_with_the_Fermi_level_at_the_window's_ends": [0.63, 0.63]}}, "by_place": {"about": "r²SCAN's binding at each unlike place that it relaxed, with the charge +1 there and in the perfect crystal.", "columns": ["x from the core's middle (Å)", "y", "the clean site's volume (% over the crystal's)", "nearest atoms", "binding (eV)"], "rows": [[0.7, -0.2, 1.4, "4 Ga at 2.39–2.59 Å", 0.62], [-0.9, -0.2, 1.7, "4 Ga at 2.40–2.56 Å", 0.6], [-4.2, -0.2, -3.0, "4 Ga at 2.38–2.48 Å", 0.59], [4.0, -0.2, -2.8, "4 Ga at 2.40–2.47 Å", 0.56], [3.2, 3.1, -3.5, "4 Ga at 2.36–2.45 Å", 0.55], [-2.4, -3.3, 8.3, "3 Ga at 2.42–2.45 Å", 0.14], [-10.2, -9.7, 0.2, "4 Ga at 2.45–2.46 Å", -0.01, "between the dislocations"]]}, "structures_in_r²SCAN": {"about": "Of the main states. Atoms are given in Å from the guest, with z along the line, and at the core y normal to {111}. The crystal's nearest neighbours are 2.36 Å apart. A Löwdin charge depends on its basis, and suits only a comparison of the two places.", "clean_core": {"period_ang": 7.71, "in_7.71_ang_of_line": {"rings_of_3_4_5_or_7_atoms": {"5": 4, "7": 8}, "atoms_without_their_four_usual_neighbours": {"Ga bonded to 1 Ga and 3 P": 4}}, "shortest_and_longest_bonds_ang": {"Ga–P": [2.31, 2.51], "Ga–Ga": [2.46, 2.46]}, "least_and_greatest_bond_angle_deg": [93, 137]}, "at_the_core": {"ang_from_the_core's_middle": 0.7, "side": "level with its middle", "clean_site's_Voronoi_volume_percent_over_the_crystal's": 1.4, "clean_site's_neighbours": {"Ga": 4}, "electron's_potential_energy_at_the_clean_site_over_the_far_atoms'_eV": 0.54, "nearest_atoms": "4 Ga at 2.39–2.59 Å", "ang_off_its_site": 0.04, "host_atoms_that_moved_over_0.3_bonds": 0, "Lowdin_charge_e": -0.11, "moment_added_to_the_cell_muB": 0.0, "charge_correction_eV": 0.07, "atoms": ["S 0.00 0.00 0.00", "Ga -1.45 0.93 1.65", "Ga 2.25 0.81 0.36", "Ga -0.63 -2.37 0.25", "Ga -0.15 1.02 -2.38", "P 0.41 -3.04 -1.74", "P 3.28 -0.02 -1.55", "P -0.80 3.19 -1.70", "Ga -3.64 0.93 0.53", "P 0.41 -3.05 2.26", "P 3.02 0.04 2.41", "P -0.82 3.17 2.15", "P 2.39 3.16 0.28", "Ga 2.78 -2.34 -1.62", "Ga 2.10 0.96 -3.32", "P -1.55 -0.02 3.86", "P -1.58 -0.02 -3.88"]}, "in_the_perfect_crystal": {"nearest_atoms": "4 Ga at 2.45 Å", "ang_off_its_site": 0.0, "host_atoms_that_moved_over_0.3_bonds": 0, "Lowdin_charge_e": -0.1, "moment_added_to_the_cell_muB": 0.0, "charge_correction_eV": 0.07, "atoms": ["S 0.00 0.00 0.00", "Ga 2.31 0.82 0.00", "Ga -1.16 0.82 2.00", "Ga -1.16 0.82 -2.00", "Ga 0.00 -2.45 0.00", "P -1.11 3.16 -1.92", "P -3.35 -0.01 -1.92", "P -1.11 3.16 1.92", "P -3.35 -0.01 1.92", "P 3.33 -0.01 1.94", "P 2.22 3.16 0.00", "P 1.12 -3.14 1.94", "P 3.33 -0.01 -1.94", "P -2.24 -3.14 0.00", "P 1.12 -3.14 -1.94", "P 0.01 -0.01 -3.86", "P 0.01 -0.01 3.86"]}}, "run_times": ["r²SCAN relaxation of the host alone in the dipole's cell, with a search for lower electronic states, in our DFT code (576 atoms): 44 s on one H200.", "a search of a defect's sites and shapes, with the learned potential PET-MAD, 2 runs (576 atoms): 219 to 235 s each on 16 vCPUs (AMD EPYC, AMD EPYC 9755).", "r²SCAN relaxation of the defect in the dipole's cell, with a search for lower electronic states, in our DFT code, 27 runs (576 atoms): 45 to 162 s each on one H100.", "relaxations with a learned potential, and not DFT, 8 runs (576 atoms): 4 to 8 s each on one shared H100.", "r²SCAN relaxation of the host after the guest has left, in the dipole's cell, with a search for lower electronic states, in our DFT code (576 atoms): 64 s on one H100.", "HSE06 single point of the defect in the dipole's cell, with a search for lower electronic states, in our DFT code, 3 runs (576 atoms): 99 to 109 s each on one H100.", "HSE06 single point of the host alone in the dipole's cell, with a search for lower electronic states, in our DFT code (576 atoms): 79 s on one H200.", "r²SCAN relaxation of carriers that the clean core traps, in the dipole's cell, with a search for lower electronic states, in our DFT code, 2 runs (576 atoms): 54 to 75 s each on one H200.", "HSE06 single point of carriers that the clean core traps, in the dipole's cell, with a search for lower electronic states, in our DFT code (576 atoms): 81 s on one H200.", "dielectric-dependent r²SCAN hybrid single point of the defect in the dipole's cell, with a search for lower electronic states, in our DFT code (576 atoms): 121 s on one H100.", "dielectric-dependent r²SCAN hybrid single point of the host alone in the dipole's cell, with a search for lower electronic states, in our DFT code (576 atoms): 105 s on one H200.", "r²SCAN relaxation of the host alone in the perfect supercell, with a search for lower electronic states, in our DFT code (576 atoms): 35 s on one H200.", "r²SCAN relaxation of the defect in the perfect supercell, with a search for lower electronic states, in our DFT code, 4 runs (576 atoms): 41 to 112 s each on one H100.", "HSE06 single point of the defect in the perfect supercell, with a search for lower electronic states, in our DFT code (576 atoms): 90 s on one H100.", "HSE06 single point of the host alone in the perfect supercell, with a search for lower electronic states, in our DFT code (576 atoms): 79 s on one H200.", "dielectric-dependent r²SCAN hybrid single point of the defect in the perfect supercell, with a search for lower electronic states, in our DFT code (576 atoms): 124 s on one H100.", "dielectric-dependent r²SCAN hybrid single point of the host alone in the perfect supercell, with a search for lower electronic states, in our DFT code (576 atoms): 112 s on one H200."]}